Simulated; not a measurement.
{"material": "Ca(111) on Sc₂O₃(110) (bixbyite structure)", "family": "metal films on oxides and halides", "design": {"metal": "Ca(111)", "substrate": "Sc2O3(110)"}, "interface": "Ca(111) on Sc₂O₃(110) (bixbyite structure)", "metal_structure": "fcc", "model": "A clean film on a clean face, at 0 K. It is strained to a common cell with at least six of its atoms to a layer, and never to a smaller one or a multiple of that, even where the two lattices match, so it usually meets the face at many different sites. The work of adhesion is the work to part them, or twice the metal's surface energy if that is less. The contact angle follows from it by the Young–Dupré equation.", "method": "r²SCAN+rVV10 with PAW at 450 eV, in the DFT code. The learned potential PET-MAD searched for the face's reconstruction and the film's placing, and DFT relaxed the lowest that it found, with the ceramic's lower half held and the film's outer layers rigid. There is no dipole correction. Each material's crystal and surface energy, and an insulator's band edges, were calculated once beforehand, and aren't among this design's timed runs.", "check_against_measurements": {"summary": "The work of adhesion was compared with published wetting, mostly read at second hand (Harding 1970, Ogino 1973, Li 1992, Gladkikh 2015, and others). Nearly all is of liquid drops, whose works were divided by 0.78, the median ratio of the liquids' measured tensions to the calculated surface energies. On 46 pairs, changes were 0.73 J/m² off, against 0.84 for predicting none, but changes of substrate alone were no better than predicting none, and Fe, Co and Ni on silica came out about 1 J/m² too low. So the least change is supported only for a change of metal. A single contact angle, fitted to all pairs, does better, at 0.60. Pairs that reacted in the laboratory were left out, though some are allowed here, such as Ti on MgO. The angle was not scored, and the height and the barrier are unchecked. Three pairs that were found later, on Y₂O₃ and BaTiO₃, were missed by 0.4 to 0.6 J/m², and leave those figures nearly as they are. Only 16 of the listed crystals were compared, so the rest are unchecked, as are films of Sb, Bi and compounds.", "properties": {"work of adhesion": {"bar": "missed, with an error in a change of 0.73 J/m² where at most 0.45 was allowed, and 73% of signs right where 80% were needed", "least_change_taken_as_resolved": "0.8 J/m²"}}, "failed": {"a work of adhesion's change between two substrates": "an error in a change of 0.68 J/m², against a bar of 0.45 and 0.60 for predicting no change"}}, "known_limit": "The work to part is the strained film's, while the metal's surface energy is the unstrained one. The contact angle, the cap on the work of adhesion and any interface energy therefore mix the two, and may be biased where the strain changes the film's area by over 5%, as it does in this cell. The size of that bias wasn't calculated.", "caution": "Some of these results are doubtful; see the notes after them.", "work_of_adhesion_J_per_m2": 1.12, "work_to_part_J_per_m2": 1.17, "work_to_part_before_sides_relax_J_per_m2": 1.75, "work_to_part_by_PET_MAD_J_per_m2": 1.04, "given_back_as_sides_relax_J_per_m2": {"film": 0.4, "ceramic": 0.18}, "contact_angle_degrees": 0, "metal_surface_energy_J_per_m2": 0.56, "ceramic_surface_energy_mean_of_both_faces_J_per_m2": 1.65, "first_layer_above_highest_ceramic_atom_angstrom": 1.83, "first_layer_to_nearest_ceramic_atom": {"Ca–Sc": {"least_angstrom": 3.22, "mean_angstrom": 3.34, "film_atoms": 11, "film_atoms_near_the_least": 11, "near_means_within_angstrom": 0.35}, "Ca–O": {"least_angstrom": 2.24, "mean_angstrom": 2.34, "film_atoms": 11, "film_atoms_near_the_least": 10, "near_means_within_angstrom": 0.35}}, "in_the_top_angstrom_of_a_cell_of_the_bare_face": "6 O and 4 Sc", "area_angstrom2": 136.2, "film_principal_strains": [-0.0048, -0.0667], "angle_as_laid_between_film_shortest_in_plane_bond_and_face_shortest_repeat_degrees": 11.4, "k_mesh": [3, 2, 1], "electron_barrier_with_HSE06_edges_eV": 1.06, "ceramic_HSE06_gap_on_its_mesh_eV": 5.7, "barrier_range_over_the_middle_atoms_eV": 0.32, "barrier_definition": "The bulk's HSE06 conduction edge, lined up on the electrostatic potential at the slab's middle atoms, less the slab's r²SCAN+rVV10 Fermi level. The range is the span of those atoms' line-ups. That span is between single sites of a thin, relaxed slab, and isn't the mean's error. In 173 test designs the innermost atoms alone moved the mean by at most about 0.25 eV.", "bulk_HSE06_and_r2SCAN_edges_seconds_on_16_CPUs": 738, "structure_relaxed_by_PET_MAD": {"cell_angstrom": [[5.666, 8.012, 0.0], [-11.331, 8.012, 0.0], [0.0, 0.0, 35.353]], "elements": ["Sc", "Sc", "O", "O", "O", "O", "O", "O", "Sc", "Sc", "Sc", "Sc", "O", "O", "O", "O", "O", "O", "Sc", "Sc", "O", "O", "Sc", "Sc", "O", "O", "O", "O", "Sc", "Sc", "Sc", "Sc", "O", "O", "O", "O", "Sc", "Sc", "O", "O", "Sc", "Sc", "O", "O", "O", "O", "O", "O", "Sc", "Sc", "Sc", "Sc", "O", "O", "O", "O", "O", "O", "Sc", "Sc", "O", "O", "Sc", "Sc", "O", "O", "O", "O", "Sc", "Sc", "Sc", "Sc", "O", "O", "O", "O", "Sc", "Sc", "O", "O", "Sc", "Sc", "O", "O", "O", "O", "O", "O", "Sc", "Sc", "Sc", "Sc", "O", "O", "O", "O", "O", "O", "Sc", "Sc", "O", "O", "Sc", "Sc", "O", "O", "O", "O", "Sc", "Sc", "Sc", "Sc", "O", "O", "O", "O", "Sc", "Sc", "O", "O", "Sc", "Sc", "O", "O", "O", "O", "O", "O", "Sc", "Sc", "Sc", "Sc", "O", "O", "O", "O", "O", "O", "Sc", "Sc", "O", "O", "Sc", "Sc", "O", "O", "O", "O", "Sc", "Sc", "Sc", "Sc", "O", "O", "O", "O", "Sc", "Sc", "O", "O", "Ca", "Ca", "Ca", "Ca", "Ca", "Ca", "Ca", "Ca", "Ca", "Ca", "Ca", "Ca", "Ca", "Ca", "Ca", "Ca", "Ca", "Ca", "Ca", "Ca", "Ca", "Ca", "Ca", "Ca", "Ca", "Ca", "Ca", "Ca", "Ca", "Ca", "Ca", "Ca", "Ca", "Ca", "Ca", "Ca", "Ca", "Ca", "Ca", "Ca", "Ca", "Ca", "Ca", "Ca"], "positions_angstrom": [[1.056, 5.086, 5.617], [-1.777, 13.098, 5.617], [-5.975, 9.213, 5.5], [2.523, 9.213, 5.5], [-6.553, 14.744, 5.508], [-3.72, 6.732, 5.508], [0.433, 7.026, 5.58], [-8.065, 7.026, 5.58], [-7.3, 10.674, 5.794], [1.199, 10.674, 5.794], [-1.653, 6.725, 5.796], [-4.486, 14.737, 5.796], [-10.475, 8.684, 5.874], [-1.977, 8.684, 5.874], [-0.839, 4.728, 5.83], [-3.671, 12.741, 5.83], [2.112, 3.327, 5.669], [-0.72, 11.339, 5.669], [-4.054, 8.734, 5.96], [4.444, 8.734, 5.96], [-6.486, 11.991, 7.0], [-3.653, 3.979, 7.0], [1.596, 7.855, 7.01], [-6.903, 7.855, 7.01], [2.138, 5.746, 7.156], [-6.36, 5.746, 7.156], [-0.69, 2.316, 7.304], [-3.523, 10.328, 7.304], [-7.094, 13.99, 7.326], [-4.261, 5.977, 7.326], [1.361, 2.012, 7.245], [-1.472, 10.024, 7.245], [-7.857, 9.677, 7.42], [0.641, 9.677, 7.42], [-2.196, 6.198, 7.683], [-5.028, 14.211, 7.683], [-4.458, 12.124, 7.621], [-1.625, 4.112, 7.621], [3.655, 7.965, 7.674], [-4.843, 7.965, 7.674], [-7.31, 11.16, 8.888], [1.189, 11.16, 8.888], [-10.514, 8.743, 8.933], [-2.015, 8.743, 8.933], [0.821, 7.304, 8.915], [-7.677, 7.304, 8.915], [1.894, 3.238, 8.996], [-0.939, 11.25, 8.996], [1.614, 5.288, 9.134], [-6.884, 5.288, 9.134], [-4.035, 9.291, 9.107], [-1.202, 1.279, 9.107], [-0.41, 4.862, 9.195], [-3.242, 12.874, 9.195], [-7.555, 13.186, 9.267], [-4.722, 5.174, 9.267], [-5.269, 11.015, 9.269], [-2.437, 3.002, 9.269], [-1.206, 6.878, 9.362], [-9.705, 6.878, 9.362], [-4.995, 8.108, 10.507], [3.503, 8.108, 10.507], [-9.721, 9.876, 10.559], [-1.223, 9.876, 10.559], [-7.57, 10.054, 10.587], [0.928, 10.054, 10.587], [-5.253, 13.876, 10.77], [-2.42, 5.863, 10.77], [-7.082, 8.01, 10.808], [1.416, 8.01, 10.808], [-1.422, 4.009, 10.836], [-4.255, 12.021, 10.836], [-0.412, 2.149, 10.91], [-3.245, 10.161, 10.91], [1.897, 5.97, 11.083], [-6.601, 5.97, 11.083], [4.046, 6.153, 11.085], [-4.452, 6.153, 11.085], [-0.669, 7.912, 11.157], [-9.168, 7.912, 11.157], [-4.445, 9.16, 12.297], [-1.608, 1.149, 12.293], [-0.414, 4.996, 12.463], [-3.255, 13.0, 12.456], [1.898, 2.83, 12.441], [-0.934, 10.835, 12.431], [-5.259, 11.147, 12.505], [-2.421, 3.138, 12.507], [-1.619, 6.724, 12.539], [-4.445, 14.74, 12.543], [-7.286, 10.739, 12.549], [1.218, 10.738, 12.559], [-7.567, 12.792, 12.696], [-4.739, 4.778, 12.701], [-6.486, 8.743, 12.736], [2.012, 8.749, 12.741], [4.854, 7.292, 12.762], [-3.66, 7.287, 12.769], [1.621, 4.882, 12.82], [-6.885, 4.868, 12.788], [-9.281, 7.996, 14.025], [-0.802, 7.996, 13.995], [-1.227, 3.866, 14.053], [-4.087, 11.869, 14.056], [-3.533, 9.796, 14.097], [-0.673, 1.793, 14.077], [2.176, 6.33, 14.286], [-6.351, 6.314, 14.263], [-9.908, 10.02, 14.27], [-1.421, 9.99, 14.241], [4.26, 6.017, 14.29], [-4.257, 6.02, 14.297], [-4.992, 13.693, 14.416], [-2.19, 5.671, 14.406], [-7.822, 10.253, 14.6], [0.649, 10.264, 14.622], [-7.275, 8.17, 14.493], [1.21, 8.169, 14.494], [0.82, 3.994, 14.727], [-2.039, 11.985, 14.684], [-1.638, 7.113, 15.794], [-4.443, 15.145, 15.808], [-7.66, 12.751, 15.978], [-4.919, 4.755, 16.052], [-4.888, 11.306, 15.957], [-2.049, 3.292, 15.92], [4.764, 7.249, 15.955], [-3.771, 7.238, 15.98], [-4.04, 9.301, 16.069], [-1.223, 1.274, 16.019], [1.646, 5.283, 16.087], [-6.924, 5.227, 15.994], [-6.074, 8.896, 16.134], [2.399, 8.912, 16.14], [-10.393, 9.186, 16.172], [-1.896, 9.16, 16.146], [0.4, 6.973, 16.211], [-8.048, 6.96, 16.276], [-6.903, 10.891, 16.352], [1.601, 10.891, 16.413], [0.761, 4.168, 17.708], [-2.053, 12.2, 17.623], [-6.837, 13.906, 17.516], [-4.02, 5.861, 17.552], [-1.918, 6.086, 17.625], [-4.724, 14.114, 17.651], [-8.071, 9.86, 17.748], [0.44, 9.843, 17.866], [-1.383, 4.035, 17.699], [-4.237, 12.075, 17.756], [-7.044, 8.01, 17.628], [1.373, 8.001, 17.602], [2.539, 6.371, 17.837], [-5.819, 6.54, 18.324], [-3.643, 10.056, 18.059], [-0.886, 1.979, 18.007], [1.196, 2.207, 17.838], [-1.568, 10.221, 17.769], [-6.282, 12.029, 18.386], [-3.389, 3.974, 18.23], [-1.549, 6.955, 19.72], [4.226, 8.969, 19.959], [1.65, 5.33, 19.641], [-3.506, 10.069, 20.37], [-3.333, 4.169, 20.502], [0.441, 9.536, 20.333], [-5.991, 12.942, 20.594], [-5.405, 7.318, 20.499], [-1.42, 12.891, 19.706], [-7.516, 10.305, 19.921], [-4.022, 15.191, 19.634], [1.32, 6.903, 23.143], [0.208, 3.267, 22.812], [4.977, 7.555, 23.413], [-1.291, 9.804, 23.462], [-2.328, 6.272, 23.406], [2.4, 10.432, 23.605], [-3.773, 12.698, 23.375], [-4.964, 9.161, 23.615], [-0.159, 13.311, 23.491], [-7.59, 11.934, 23.579], [-8.423, 8.242, 23.152], [2.91, 8.45, 26.649], [1.88, 4.808, 26.649], [0.85, 1.166, 26.649], [0.335, 11.364, 26.649], [-0.695, 7.722, 26.649], [-1.726, 4.08, 26.649], [-2.241, 14.277, 26.649], [-3.271, 10.635, 26.649], [-4.301, 6.993, 26.649], [-5.846, 13.549, 26.649], [-6.876, 9.907, 26.649], [-0.18, 5.536, 29.853], [4.455, 9.907, 29.853], [3.425, 6.265, 29.853], [-2.756, 8.45, 29.853], [-3.786, 4.808, 29.853], [0.85, 9.178, 29.853], [-5.331, 11.364, 29.853], [-6.361, 7.722, 29.853], [-1.726, 12.092, 29.853], [-8.936, 10.635, 29.853], [-4.301, 15.006, 29.853]]}, "structure_relaxed_by_DFT": {"cell_angstrom": [[5.666, 8.012, 0.0], [-11.331, 8.012, 0.0], [0.0, 0.0, 35.353]], "elements": ["Sc", "Sc", "O", "O", "O", "O", "O", "O", "Sc", "Sc", "Sc", "Sc", "O", "O", "O", "O", "O", "O", "Sc", "Sc", "O", "O", "Sc", "Sc", "O", "O", "O", "O", "Sc", "Sc", "Sc", "Sc", "O", "O", "O", "O", "Sc", "Sc", "O", "O", "Sc", "Sc", "O", "O", "O", "O", "O", "O", "Sc", "Sc", "Sc", "Sc", "O", "O", "O", "O", "O", "O", "Sc", "Sc", "O", "O", "Sc", "Sc", "O", "O", "O", "O", "Sc", "Sc", "Sc", "Sc", "O", "O", "O", "O", "Sc", "Sc", "O", "O", "Sc", "Sc", "O", "O", "O", "O", "O", "O", "Sc", "Sc", "Sc", "Sc", "O", "O", "O", "O", "O", "O", "Sc", "Sc", "O", "O", "Sc", "Sc", "O", "O", "O", "O", "Sc", "Sc", "Sc", "Sc", "O", "O", "O", "O", "Sc", "Sc", "O", "O", "Sc", "Sc", "O", "O", "O", "O", "O", "O", "Sc", "Sc", "Sc", "Sc", "O", "O", "O", "O", "O", "O", "Sc", "Sc", "O", "O", "Sc", "Sc", "O", "O", "O", "O", "Sc", "Sc", "Sc", "Sc", "O", "O", "O", "O", "Sc", "Sc", "O", "O", "Ca", "Ca", "Ca", "Ca", "Ca", "Ca", "Ca", "Ca", "Ca", "Ca", "Ca", "Ca", "Ca", "Ca", "Ca", "Ca", "Ca", "Ca", "Ca", "Ca", "Ca", "Ca", "Ca", "Ca", "Ca", "Ca", "Ca", "Ca", "Ca", "Ca", "Ca", "Ca", "Ca", "Ca", "Ca", "Ca", "Ca", "Ca", "Ca", "Ca", "Ca", "Ca", "Ca", "Ca"], "positions_angstrom": [[1.056, 5.086, 5.617], [-1.777, 13.098, 5.617], [-5.975, 9.213, 5.5], [2.523, 9.213, 5.5], [-6.553, 14.744, 5.508], [-3.72, 6.732, 5.508], [0.433, 7.026, 5.58], [-8.065, 7.026, 5.58], [-7.3, 10.674, 5.794], [1.199, 10.674, 5.794], [-1.653, 6.725, 5.796], [-4.486, 14.737, 5.796], [-10.475, 8.684, 5.874], [-1.977, 8.684, 5.874], [-0.839, 4.728, 5.83], [-3.671, 12.741, 5.83], [2.112, 3.327, 5.669], [-0.72, 11.339, 5.669], [-4.054, 8.734, 5.96], [4.444, 8.734, 5.96], [-6.486, 11.991, 7.0], [-3.653, 3.979, 7.0], [1.596, 7.855, 7.01], [-6.903, 7.855, 7.01], [2.138, 5.746, 7.156], [-6.36, 5.746, 7.156], [-0.69, 2.316, 7.304], [-3.523, 10.328, 7.304], [-7.094, 13.99, 7.326], [-4.261, 5.977, 7.326], [1.361, 2.012, 7.245], [-1.472, 10.024, 7.245], [-7.857, 9.677, 7.42], [0.641, 9.677, 7.42], [-2.196, 6.198, 7.683], [-5.028, 14.211, 7.683], [-4.458, 12.124, 7.621], [-1.625, 4.112, 7.621], [3.655, 7.965, 7.674], [-4.843, 7.965, 7.674], [-7.31, 11.16, 8.888], [1.189, 11.16, 8.888], [-10.514, 8.743, 8.933], [-2.015, 8.743, 8.933], [0.821, 7.304, 8.915], [-7.677, 7.304, 8.915], [1.894, 3.238, 8.996], [-0.939, 11.25, 8.996], [1.614, 5.288, 9.134], [-6.884, 5.288, 9.134], [-4.035, 9.291, 9.107], [-1.202, 1.279, 9.107], [-0.41, 4.862, 9.195], [-3.242, 12.874, 9.195], [-7.555, 13.186, 9.267], [-4.722, 5.174, 9.267], [-5.269, 11.015, 9.269], [-2.437, 3.002, 9.269], [-1.206, 6.878, 9.362], [-9.705, 6.878, 9.362], [-4.995, 8.108, 10.507], [3.503, 8.108, 10.507], [-9.721, 9.876, 10.559], [-1.223, 9.876, 10.559], [-7.57, 10.054, 10.587], [0.928, 10.054, 10.587], [-5.253, 13.876, 10.77], [-2.42, 5.863, 10.77], [-7.082, 8.01, 10.808], [1.416, 8.01, 10.808], [-1.422, 4.009, 10.836], [-4.255, 12.021, 10.836], [-0.412, 2.149, 10.91], [-3.245, 10.161, 10.91], [1.897, 5.97, 11.083], [-6.601, 5.97, 11.083], [4.046, 6.153, 11.085], [-4.452, 6.153, 11.085], [-0.669, 7.912, 11.157], [-9.168, 7.912, 11.157], [-4.459, 9.162, 12.32], [-1.623, 1.148, 12.313], [-0.409, 4.997, 12.412], [-3.242, 13.006, 12.416], [1.895, 2.823, 12.406], [-0.944, 10.842, 12.401], [-5.265, 11.158, 12.473], [-2.431, 3.144, 12.473], [-1.626, 6.721, 12.565], [-4.45, 14.736, 12.568], [-7.292, 10.732, 12.586], [1.205, 10.738, 12.584], [-7.566, 12.786, 12.658], [-4.737, 4.778, 12.67], [-6.488, 8.737, 12.722], [2.011, 8.74, 12.714], [4.849, 7.288, 12.73], [-3.659, 7.288, 12.741], [1.617, 4.873, 12.834], [-6.883, 4.878, 12.841], [-9.295, 8.014, 13.978], [-0.813, 8.01, 13.957], [-1.215, 3.86, 14.043], [-4.059, 11.871, 14.055], [-3.523, 9.802, 14.051], [-0.671, 1.787, 14.035], [2.174, 6.338, 14.242], [-6.328, 6.34, 14.254], [-9.908, 10.022, 14.275], [-1.425, 10.008, 14.251], [4.252, 6.001, 14.288], [-4.258, 6.013, 14.308], [-4.992, 13.693, 14.378], [-2.179, 5.67, 14.372], [-7.835, 10.258, 14.582], [0.653, 10.261, 14.575], [-7.284, 8.178, 14.531], [1.198, 8.169, 14.506], [0.812, 4.003, 14.659], [-2.018, 12.022, 14.674], [-1.65, 7.122, 15.794], [-4.458, 15.166, 15.79], [-7.669, 12.744, 15.906], [-4.868, 4.734, 15.96], [-4.9, 11.308, 15.874], [-2.015, 3.297, 15.877], [4.746, 7.264, 15.884], [-3.786, 7.242, 15.937], [-4.078, 9.303, 16.066], [-1.232, 1.283, 16.014], [1.642, 5.295, 16.084], [-6.866, 5.291, 16.098], [-6.114, 8.909, 16.15], [2.392, 8.908, 16.106], [-10.395, 9.214, 16.15], [-1.915, 9.168, 16.105], [0.393, 6.997, 16.154], [-8.072, 7.0, 16.198], [-6.917, 10.898, 16.433], [1.616, 10.889, 16.413], [0.753, 4.147, 17.606], [-2.094, 12.174, 17.551], [-6.847, 13.929, 17.466], [-4.024, 5.854, 17.527], [-1.891, 6.051, 17.552], [-4.71, 14.128, 17.553], [-8.113, 9.886, 17.828], [0.428, 9.88, 17.796], [-1.368, 4.021, 17.682], [-4.242, 12.088, 17.664], [-7.123, 7.994, 17.666], [1.343, 8.002, 17.611], [2.498, 6.336, 17.751], [-5.974, 6.353, 18.036], [-3.712, 10.055, 17.958], [-0.935, 1.937, 17.964], [1.161, 2.171, 17.883], [-1.591, 10.185, 17.756], [-6.287, 12.052, 18.201], [-3.393, 3.953, 18.16], [-1.592, 6.964, 19.634], [4.194, 8.926, 19.889], [1.58, 5.309, 19.55], [-3.661, 9.996, 20.215], [-3.303, 4.154, 20.394], [0.373, 9.57, 20.293], [-6.207, 12.627, 20.413], [-5.406, 7.175, 20.434], [-1.573, 12.873, 19.652], [-7.911, 9.871, 20.183], [-4.22, 15.011, 19.667], [1.308, 6.805, 23.054], [0.26, 3.094, 22.401], [4.946, 7.403, 23.326], [-1.352, 9.658, 23.442], [-2.323, 6.15, 23.355], [2.431, 10.333, 23.541], [-3.834, 12.553, 23.203], [-5.007, 9.015, 23.544], [-0.171, 13.139, 23.409], [-7.616, 11.793, 23.559], [-8.471, 8.043, 23.314], [2.935, 8.386, 26.589], [1.905, 4.744, 26.589], [0.875, 1.102, 26.589], [0.36, 11.299, 26.589], [-0.67, 7.658, 26.589], [-1.7, 4.016, 26.589], [-2.215, 14.213, 26.589], [-3.245, 10.571, 26.589], [-4.276, 6.929, 26.589], [-5.821, 13.485, 26.589], [-6.851, 9.843, 26.589], [-0.155, 5.472, 29.792], [4.48, 9.843, 29.792], [3.45, 6.201, 29.792], [-2.73, 8.386, 29.792], [-3.76, 4.744, 29.792], [0.875, 9.114, 29.792], [-5.306, 11.299, 29.792], [-6.336, 7.657, 29.792], [-1.7, 12.028, 29.792], [-8.911, 10.571, 29.792], [-4.276, 14.941, 29.792]]}, "work_of_adhesion_is_capped": "The calculated work to part is larger than the metal's own work of cohesion, so the work of adhesion is the latter. The work to part is the interface's, and a margin of under about 0.1 J/m² doesn't settle which would break first.", "notes_on_the_results": {"warnings": ["The first layer's atoms have moved sideways against one another by 1.3 Å in rms, so that layer has turned or rearranged under the rest of the film, and the results are for that structure. In PET-MAD this placing takes 1.04 J/m² to part, against a median of 0.96 for all 16."]}, "run_times": ["search of a film's placings with PET-MAD (204 atoms): 199 s on 16 vCPUs (AMD EPYC).", "r²SCAN+rVV10 relaxation of a slab, 6 runs (44 to 204 atoms): 22 to 1,660 s each on 16 vCPUs (AMD EPYC, Intel Xeon).", "r²SCAN+rVV10 levels of a slab (204 atoms): 333 s on 16 vCPUs (Intel Xeon)."]}